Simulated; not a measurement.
{"formula": "Ag3Mg2RuO6", "space_group": "C2/m", "property": "magnetic ordering temperature, exchange couplings and magnons", "method": {"name": "r²SCAN fit to collinear orders' energies, with a classical Monte Carlo", "program": "The DFT code and UppASD 6.0.2", "known_error": "On insulators in our tests, it came within a quarter of the measured ordering temperature for 8 of 17, and was mostly too high."}, "notes": ["The couplings are from the energies of collinear orders, with the relaxed crystal held. 10 runs were made, in cells of up to 24 atoms. The k-meshes have 72 to 75 points.", "They are fitted to E = −Σ J e·e over pairs of unit vectors, so a positive J favours parallel spins. There are 5 couplings, out to 7.4 Å, which take in those of longer bonds. They have as many terms as there are energies, so nothing tests the fit.", "The magnons are from linear spin-wave theory without anisotropy.", "The Curie–Weiss temperature is much rougher than an ordering temperature, and can have the wrong sign where couplings compete.", "A coupling's neighbours are the number of such pairs that an atom of its first site has, on average.", "With the same couplings, quantum spins S would have mean-field and Curie–Weiss temperatures (S + 1)/S times as large as these classical ones.", "The remaining notes are on the crystal's structure and ground state.", "r²SCAN can choose the wrong magnetic order, or give one to a crystal that really has none."], "caution": "The crystal's structure or ground state is in some doubt; see the notes after the results.", "structure": {"cell": {"a": 5.283, "b": 8.993, "c": 6.422, "beta": 113.26}, "sites": [["Ag", "2a", 0, 0, 0], ["Ag", "4g", 0, 0.3306, 0], ["Mg", "4h", 0, 0.3341, 0.5], ["Ru", "2c", 0, 0, 0.5], ["O", "4i", 0.4003, 0, 0.6832], ["O", "8j", 0.0752, 0.1587, 0.3218]], "relaxed_in": "r²SCAN", "starting_structure": "a calculated one from the Alexandria database"}, "values": {"neel_temperature_K": 21, "mean_field_temperature_K": 37, "curie_weiss_temperature_K": -59, "model_keeps_the_order": true, "magnon_bandwidth_meV": 7.8, "fastest_magnon_speed_km_per_s": 6.4, "slowest_magnon_speed_km_per_s": 1.2, "mean_spins_with_what_they_induce_μB": {"Ru": 3.0}, "chief_couplings": [{"pair": "Ru–Ru", "distance_Å": 5.22, "neighbours": 4, "spins": "opposed", "J_meV": -0.73}, {"pair": "Ru–Ru", "distance_Å": 5.28, "neighbours": 2, "spins": "parallel", "J_meV": -1.05}, {"pair": "Ru–Ru", "distance_Å": 6.42, "neighbours": 2, "spins": "opposed", "J_meV": -1.25}, {"pair": "Ru–Ru", "distance_Å": 6.51, "neighbours": 2, "spins": "opposed", "J_meV": -3.51}, {"pair": "Ru–Ru", "distance_Å": 7.42, "neighbours": 4, "spins": "parallel", "J_meV": -0.19}]}, "ground_state": {"method": "r²SCAN", "program": "dft", "energy_above_hull_meV_per_atom": 24, "magnetic_order": "antiferromagnetic"}, "notes_on_the_results": {"notes": ["All of one atom's couplings add up to: Ru +9.57 meV. In such a sum each counts as positive where it favours this order. In the model, parallel spins lie 12 meV per spin above this order, with the structure held.", "In the model this order is stable against every small turn, so no spiral, canting or other order lies lower.", "The remaining notes are on the crystal's structure and ground state.", "Started from a learned potential's guess instead, DFT relaxes the crystal into another form, with space group C2/m and 12.48 Å³ per atom, which is 98 meV per atom lower, and which the energy above the hull doesn't count.", "Without a U, the gap in r²SCAN of a compound with moments on an open d shell can be several times too narrow.", "The ground state leaves out spin–orbit coupling, which is strong on Ru, and can change or remove the moments, and with them the order and any gap."]}, "run_times": {"this_property": ["r²SCAN single point, 10 runs (24 atoms, spin-polarised): from 11 s to 21 s (both of those: 72 k-points) on 16 vCPUs (AMD EPYC), summing to 2.7 min.", "UppASD, classical Heisenberg Monte Carlo temperature scan with the model's ground state and spin waves (2 spins and 14 couplings per cell, supercells of some thousands of spins): 28 s on 16 vCPUs (AMD EPYC).", "Together these used 51 vCPU-minutes."]}}